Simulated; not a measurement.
{"formula": "Ga7Se10", "space_group": "R32", "property": "doping limits", "method": {"name": "r²SCAN+rVV10 supercells of the charged native defects, at one k-point, corrected for their size, and set against HSE06's band edges", "program": "VASP 6.6.1, with our DFT code for the band edges and the permittivity, and pydefect 0.10.1 for the correction", "known_error": "Where two crystals' limits differed by 0.75 eV or more, the one with the lower value had reached the higher measured carrier density in 26 of 26 p-type pairs, mostly against three oxides, and 36 of 47 n-type ones, and in wide gaps the limits can be too hopeful by 0.7 eV or more."}, "notes": ["A limit is the Fermi level at which the first of these native defects costs nothing, and says nothing of whether a dopant dissolves or is shallow.", "The remaining notes are on the crystal's structure and ground state.", "The gap in r²SCAN+rVV10 is typically 20 to 30% too narrow, by our tests."], "caution": "Some of these results are doubtful; see the notes after them.", "values": {"host_band_gap_eV": 2.55, "p_type_limit_above_valence_band_eV": 0.34, "n_type_limit_below_conduction_band_eV": 0.54, "growth_for_these_limits": "the only one that competing phases leave"}, "structure": {"cell": {"a": 13.298, "c": 16.694}, "sites": [["Ga", "6c", 0, 0, 0.0733], ["Ga", "18f", 0.0047, 0.4179, 0.7494], ["Ga", "18f", 0.0794, 0.1938, 0.2713], ["Se", "6c", 0, 0, 0.3306], ["Se", "9d", 0.5861, 0, 0], ["Se", "9e", 0.1749, 0, 0.5], ["Se", "18f", 0.0311, 0.465, 0.393], ["Se", "18f", 0.0557, 0.8648, 0.1311]], "relaxed_in": "r²SCAN+rVV10", "starting_structure": "a guess, made by putting other elements into another crystal's structure, and relaxing or resizing it with learned potentials"}, "ground_state": {"method": "r²SCAN+rVV10", "program": "our DFT code", "energy_above_hull_meV_per_atom": 3, "magnetic_order": "none"}, "notes_on_the_results": {"notes": ["The limits are from vacancies of Ga and Se; the vacancy of a whole Ga₂ group; interstitial Ga and Se; the antisites Ga on Se and Se on Ga. Of the sites of Se, only three were calculated. Net charges are in brackets, with any spin. The elements' usual charges are no guide here, so each is taken with its electrons paired at growing charges of both signs, up to one that is too great for it, and beyond 4 only as far as its ions' full charges lead. Unpaired electrons are tried where one of those states has a level for them. A listed state needn't be the defect's stable one anywhere in the gap, and at a high charge may include carriers that the host traps beside it. A defect that rebuilds its bonds in a way that wasn't calculated may cost less, which would make a limit too hopeful. No group was calculated as an interstitial. The supercell has 68 atoms, and its images lie 13.3 Å apart. There, at one mean-value k-point, away from Γ, VASP relaxed 148 defect structures with PBEsol, and then, with r²SCAN+rVV10, each defect's best at each charge that it held. A relaxation stops, often at its first step in the second functional, once it is predicted to gain under 4 meV more in the first or 8 meV in the second, and that gain is counted. One that runs out of steps may have up to 50 meV left. The size correction (after Kumagai and Oba) uses a static permittivity of 9.0 to 11.2 by axis.", "Aligned by the mean electrostatic potential, HSE06's valence-band top lies 0.31 eV below r²SCAN+rVV10's, and its conduction-band bottom 0.25 eV above r²SCAN+rVV10's, whose gap is 1.99 eV with the supercell's settings. The chemical potentials are bounded by the crystal's competing phases, calculated in our DFT code with r²SCAN+rVV10 at 0 K. Any lower form of its own formula is ignored. These energies put the crystal 3 meV per atom above its competing phases of other formulas, which is within the functional's error, so it is taken as level with them, which narrows the chemical potentials' range or fixes them.", "p-type limit: 0.34 eV, counted from the valence-band top into the gap. With the Fermi level there, interstitial Ga (+) costs nothing. This is with chemical potentials, counted from the elements at 0 K, of −0.59 eV for Ga and −0.77 eV for Se, in equilibrium with solid GaSe from the Materials Project and solid Ga₂Se₃ from the Materials Project.", "In that growth, with the Fermi level at the valence-band top, the formation energies, in the order in which the donors would pin it, are −0.34 eV for interstitial Ga (+), −0.58 eV for interstitial Ga (2+, spin 1/2), −0.62 eV for interstitial Ga (3+), 0.92 eV for Ga on Se (3+), 0.62 eV for interstitial Se (2+), 0.73 eV for the Se vacancy (2+), 1.68 eV for interstitial Se (4+), 1.37 eV for interstitial Se (3+, spin 1/2), 1.46 eV for Ga on Se (2+, spin 1/2), 0.79 eV for Ga on Se (+), 1.17 eV for interstitial Se (+, spin 1/2), 1.66 eV for the Se vacancy (+, spin 1/2), 2.11 eV for the Ga vacancy (+) and 2.24 eV for Se on Ga (+). Where a defect costs more at a greater charge, by these energies it never takes that charge with the Fermi level in the gap. For the Ga vacancy (3+), the Se vacancy (4+), the Ga₂ vacancy (2+), the Ga₂ vacancy (4+), Ga on Se (5+) and Se on Ga (3+) there is only a rough estimate from PBEsol, by which each would pin the Fermi level later. Interstitial Ga (+) has 6 Se at 2.91 to 3.10 Å and 2 Ga at 3.36 Å.", "n-type limit: 0.54 eV, counted from the conduction-band bottom into the gap. With the Fermi level there, the Ga₂ vacancy (4−) costs nothing. This is in the same growth.", "In that growth, with the Fermi level at the conduction-band bottom, the formation energies, in the order in which the acceptors would pin it, are −2.17 eV for the Ga₂ vacancy (4−), −1.42 eV for the Ga vacancy (3−), −0.65 eV for the Ga₂ vacancy (3−, spin 1/2), −0.36 eV for the Ga vacancy (2−, spin 1/2), −0.29 eV for the Se vacancy (2−), −0.11 eV for Se on Ga (3−), 0.13 eV for Ga on Se (3−), 0.49 eV for the Se vacancy (4−), 0.55 eV for interstitial Se (4−), 0.48 eV for the Se vacancy (3−, spin 1/2), 0.54 eV for interstitial Se (3−, spin 1/2), 1.23 eV for interstitial Se (5−, spin 1/2), 1.37 eV for Se on Ga (5−), 0.63 eV for Se on Ga (2−, spin 1/2), 0.32 eV for the Ga vacancy (−), 0.65 eV for interstitial Se (2−), 0.42 eV for the Se vacancy (−, spin 1/2), 1.71 eV for interstitial Ga (3−), 1.30 eV for the Ga₂ vacancy (2−), 0.82 eV for Ga on Se (−), 1.06 eV for Se on Ga (−), 1.37 eV for interstitial Ga (−) and 1.38 eV for interstitial Se (−, spin 1/2). Where a defect costs more at a greater charge, by these energies it never takes that charge with the Fermi level in the gap. For a lower form of interstitial Ga (3−) there is only a rough estimate from PBEsol, by which it would pin the Fermi level later. Around the Ga₂ vacancy (4−), its 6 nearest Se (at first 3.15 Å away) move about 0.2 Å inwards, counted from where the group's middle was.", "HSE06 often falls short in a gap this wide. DD-RSH-CAM, a hybrid whose exact exchange follows the crystal's screening in r²SCAN, puts the band edges 3.0 eV apart, by our DFT code and without spin–orbit coupling. With its edges in place of HSE06's, the same defects would give a p-type limit of 0.48 eV. In our tests on four oxides and nitrides, published n-type limits lay within about 0.2 eV of DD-RSH-CAM's, and three p-type ones between the two hybrids'.", "The Ga vacancy (2+) is left out, since it doesn't hold that charge here, and takes electrons from the valence band or from distant atoms. The Ga₂ vacancy (6−), the Ga₂ vacancy (5−), interstitial Ga (2−), Ga on Se (2−) and Se on Ga (4−) are left out, since each doesn't hold that charge here, and gives electrons to the conduction band or to distant atoms. Whether a defect holds a charge was tested only in PBEsol or r²SCAN, so a state that is left out might be held with the Fermi level between r²SCAN's band edge and HSE06's. A hole or an electron in a wide orbital that is made of a band's own states is taken to move with that band's edge from r²SCAN to HSE06. The formation energies above include that change, which is 0.31 eV for interstitial Se (3+, spin 1/2), 0.63 eV for the Ga₂ vacancy (2−) and 0.31 eV for the Ga₂ vacancy (3−, spin 1/2)."]}, "run_times": {"this_property": ["Our DFT code, r²SCAN single point (34 atoms, 3×3×3 k-mesh): 56 s on 4 vCPUs (AMD EPYC).", "Our DFT code, r²SCAN single point (34 atoms, 54 k-points): 32 s on 16 vCPUs (AMD EPYC).", "Our DFT code, r²SCAN single point with band energies, 2 runs (34 atoms, 3×3×3 k-mesh): 30 s (bands at 11 k-points) and 41 s (bands at 25 k-points) on 16 vCPUs (AMD EPYC).", "Our DFT code, HSE06 single point with band energies (34 atoms, 2×2×2 k-mesh, bands at 3 k-points): 4.3 min on 32 vCPUs (AMD EPYC).", "Our DFT code, r²SCAN single point with band energies (34 atoms, 3×3×3 k-mesh, bands at 4 k-points): 23 s on 16 vCPUs (AMD EPYC).", "Our DFT code, r²SCAN DFPT Γ-point phonons, permittivity and Born charges with their ground state (34 atoms, 3×3×3 k-mesh, further k-points of its own for the field's response): 6.1 min on 16 vCPUs (AMD EPYC).", "pydefect, finite-size charge corrections, 185 runs: 2 to 3 s each on 4 vCPUs, summing to 6.7 min.", "Our DFT code, r²SCAN DFPT permittivity and Born charges with their ground state (34 atoms, 3×3×3 k-mesh, further k-points of its own for the field's response): 2.0 min on 16 vCPUs (AMD EPYC).", "Our DFT code, RPA@r²SCAN dielectric matrix at one q-point with its ground state (34 atoms, 1 k-point, 3,555 empty bands, 100 eV screening cutoff): 3.8 min on 16 vCPUs (AMD EPYC).", "Our DFT code, DD-RSH-CAM single point (34 atoms, 2×2×2 k-mesh): 2.9 min on 32 vCPUs (Intel Xeon).", "Our DFT code, DD-RSH-CAM's screened stand-in single point with band energies (34 atoms, 2×2×2 k-mesh, bands at 3 k-points): 5.4 min on 32 vCPUs (AMD EPYC).", "Its runs, timed or not, include those on the perfect crystal, and any on an element, but not those behind its hull of competing phases."]}}